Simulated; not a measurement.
{"formula": "Sc3Au2In2", "space_group": "Cmmm", "property": "plasma frequency and Fermi velocity", "method": {"name": "r²SCAN", "program": "The DFT code and BoltzTraP2 26.3.1", "known_error": "In our tests on 28 metals, its plasma frequencies missed the measured ones by 13% in the median and were mostly too high, most of all in the magnets Fe and FeSn, at 1.7 and 2.6 times the measured."}, "notes": ["BoltzTraP2 interpolated the bands from 3948 irreducible k-points. The sums over the Fermi surface are at 300 K, without spin–orbit coupling. The plasma frequency is Drude's, unscreened. All electrons are taken to have one mean free path λ, which isn't calculated. Correlations that make electrons heavier are left out.", "These are the figures of the magnetic order that is given, and can change much with that order.", "The remaining notes are on the crystal's structure and ground state.", "r²SCAN can give a metal moments that are too large, or that the real one lacks, and can choose the wrong order."], "structure": {"cell": {"a": 4.314, "b": 21.087, "c": 3.228}, "sites": [["Sc", "2a", 0, 0, 0], ["Sc", "4i", 0, 0.162, 0], ["Au", "4j", 0, 0.2898, 0.5], ["In", "4j", 0, 0.4229, 0.5]], "relaxed_in": "r²SCAN", "starting_structure": "a calculated one from the Alexandria database"}, "values": {"plasma_frequency_eV": 3.51, "rms_fermi_velocity_1e5_m_per_s": 4.37, "resistivity_times_mean_free_path_1e-16_ohm_m2": 18.9, "lowest_plasma_frequency_eV": 2.43, "highest_plasma_frequency_eV": 4.02, "resistivity_times_mean_free_path_along_best_axis_1e-16_ohm_m2": 15.0, "resistivity_times_mean_free_path_along_worst_axis_1e-16_ohm_m2": 31.5}, "ground_state": {"method": "r²SCAN", "program": "dft", "energy_above_hull_meV_per_atom": 87, "magnetic_order": "antiferromagnetic"}, "notes_on_the_results": {"notes": ["The plasma frequency is 4.02 eV along c, 3.87 along a and 2.43 along b, with a root mean square of 3.51. On their own k-mesh, these sums have 0.52 states per eV and atom at the Fermi level.", "The resistivity times λ is 15.0 × 10⁻¹⁶ Ω m² along a, 16.7 along c and 31.5 along b, with a harmonic mean of 18.9."]}, "run_times": {"this_property": ["r²SCAN single point with band energies, 17 runs (14 atoms, 312 k-points, spin-polarised): from 22 s (bands at 72 k-points) to 3.1 min (bands at 320 k-points) on 16 vCPUs, summing to 25 min.", "BoltzTraP2, band interpolation and Boltzmann transport, 4 runs (14 atoms): from 4 s (20 bands, 72 irreducible k-points) to 14 s (20 bands, 1,400 irreducible k-points) on 4 vCPUs (Intel Xeon), summing to 30 s.", "BoltzTraP2, band interpolation and Boltzmann transport (14 atoms, 22 bands, 3,948 irreducible k-points): 41 s on 32 vCPUs (AMD EPYC).", "Together these used 7.1 vCPU-hours."]}}